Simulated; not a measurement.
{"material": "amorphous SiO₂/largely crystalline HfO₂ with an oxide layer of 50% Gd and 50% La, at 10.9×10¹⁴ cations/cm²", "family": "thinner and thicker dipole layers between amorphous silica and largely crystalline hafnia", "design": {"dopant": "Gd", "codopant": "La", "share": 50, "cations": 12}, "added_cations_1e14_per_cm2": {"Gd": 5.44, "La": 5.44}, "method": "Learned potentials made this structure. NEP89 quenched the two films, and PET-MAD relaxed them, and then, with every mass set to 25 u, melted the middle of the stack at 5000 K, held it at 3200 K for 4.5 ps, cooled it to 1400 K in 9 ps and then to 100 K, and relaxed it. r²SCAN in VASP at 420 eV (PAW, Γ point, dipole correction) then relaxed it for up to 12 steps, towards 0.12 eV/Å. Atoms tagged 0 stayed where the potentials put them, and those tagged 2 moved as one body. A threshold shift is the vacuum step of a blank, which is the same stack with a layer of HfO₂, less this stack's. The learned potential is poor for open 4f shells, so it melted Y in place of Gd, and only the DFT relaxation tells the two apart. There Gd is trivalent, with its 4f electrons held in the core, so their levels are left out of the gap. Our DFT code has no PAW file of Eu, Gd or Yb with 4f in the core, so VASP calculated these cells. The undoped ones are our DFT code's. The blank's layer has as many cations as this one. What HSE06 adds to the blank is taken from a blank with eight. No cell was tested for whether bonds still join the silica to the hafnia.", "check_against_measurements": {"summary": "At these doses this method failed its check, on La, Al and Y. With 4 cations their shifts from the blank were 0.165 V off (root mean square), where predicting no shift gives 0.166, and with 12 they were 0.37 V off, against 0.29. From the stack with no layer, which wasn't the check's zero, they were 0.05 and 0.20 V off. At both doses the three came out in the measured order, and differences between them were 0.04 and 0.31 V off, against 0.26 and 0.47 for predicting none. The measured values were interpolated or scaled from other doses. The other elements, and the gap, thickness and energy, are unchecked.", "properties": {}}, "limits": "There is no silicon channel, gate metal or fixed charge, and the layer was put at the interface by hand. The potentials have no explicit long-range electrostatics. PET-MAD's energies favour large dipoles more than r²SCAN's do, so it probably exaggerates differences between layers. The slab's free faces can set its gap. The melt's height is fixed by an assumed volume for each oxide, which the added thickness mostly repeats.", "zero_of_the_shifts": "The blank only adds HfO₂ to HfO₂, which should shift nothing, yet its vacuum step lies 0.41 ± 0.05 V from that of the stack with no layer, for an unknown cause. So the zero of these shifts is unsure by about that much, and those from the blank were mostly more negative than the measured ones.", "cells": 127, "threshold_shift_V": {"mean": -0.717, "standard_error": 0.077}, "added_thickness_angstrom": {"mean": 4.219, "standard_error": 0.025}, "slab_gap_r2SCAN_plus_HSE06_opening_eV": {"mean": 4.945, "standard_error": 0.052}, "energy_per_cation_from_crystalline_oxide_eV": {"mean": -0.262, "standard_error": 0.021}, "single_cells_shifts_V": [-2.47, -1.26, -0.53, 2.03, -1.09, -0.26, -0.15, -1.13, 0.25, -0.11, -0.75, -0.99, -0.92, 0.14, -1.65, -1.52, 0.52, -0.36, 0.13, -0.45, 0.06, -1.41, -0.15, -1.38, -1.9, -0.04, -1.49, -0.49, -1.45, -1.04, -1.12, -0.27, -0.46, -0.96, -2.07, -0.15, -1.1, -0.44, -0.57, -1.73, -0.92, -2.29, -1.53, -0.42, 0.75, -1.53, 0.45, -0.92, 0.29, -1.08, -0.69, 0.76, -0.14, -0.54, -0.03, -1.16, -0.54, -1.99, -0.42, -1.79, -1.22, 0.0, -0.6, -0.84, -1.52, -0.75, -0.7, -0.77, -0.29, -0.92, 0.08, -1.2, -1.79, -0.39, -1.44, -0.17, -1.17, -0.6, -1.44, -2.45, -0.14, 0.72, 1.91, -1.64, 0.0, -0.33, -1.42, -2.17, -0.05, 1.97, -0.43, -1.09, -1.48, -2.67, -1.39, -2.14, -0.89, 0.53, -1.15, -0.61, 0.2, -0.17, 0.52, -1.4, -0.64, -1.54, 1.21, 0.53, -1.09, -0.92, -0.93, -1.85, -0.92, -0.49, -0.96, -0.99, -0.13, -0.46, -0.46, -0.18, -1.58, -0.06, -0.2, -0.99, -2.03, -1.48, -0.95], "report": "Means over 127 cells, each ± its standard error. Learned potentials melted, quenched and relaxed them, and r²SCAN relaxed their middles further.\nLeft out: 1 because an atom of the melt reached an outer face.\nThreshold shift from the blank: −0.72 ± 0.08 V. Single cells scatter by 0.87 V, with quartiles of −1.39, −0.75 and −0.16 V.\nThat is a dipole of −0.17 ± 0.02 D for each added cation, counted positive where the hafnia's side is positive.\nFrom the stack with no layer, the shift would be −0.31 ± 0.08 V. At this dose that zero came nearer the measurements, on the three elements that were compared.\nFormal ionic charges on the same atoms, with no electronic screening, would give −0.95 ± 0.35 V from the blank.\nMeasured with Gd alone, in other stacks: about −0.35 V from a cap of unknown dose, though +0.11 V without the gate's silicon overlayer (Caraveo-Frescas et al., Applied Physics Letters, 2012).\nMeasured with La alone, in other stacks: −55 mV for each 10¹⁴/cm² (Suarez-Segovia et al., IEEE Electron Device Letters), and −0.35 V from a cap of unknown dose (Sato et al., VLSI Symposium 2008).\nGd: effective coordination number 5.3, with Gd–O bonds of 2.29 Å. Of its oxygens, 43% also bind Si and 49% Hf. Its depths have a standard deviation of 2.5 Å.\nLa: effective coordination number 5.3, with La–O bonds of 2.42 Å. Of its oxygens, 43% also bind Si and 50% Hf. Its depths have a standard deviation of 2.4 Å.\nAgainst the stack with no layer, Si–O–Si bridges change by −3.8 ± 0.2 a cell, and oxygens on just one Si by +7.8 ± 0.4. Against the blank, whose HfO₂ itself opens about two bridges, they change by −1.5 ± 0.2 and +3.0 ± 0.4.\nThickness added to the stack with no layer: +4.22 ± 0.03 Å. The melt was held 4.34 Å taller, by an assumed 39.9 Å³ for each added cation with its oxygen, so this thickness mostly repeats an input.\nGap of the whole slab: 4.95 ± 0.05 eV, against 5.10 in the blank. It is r²SCAN's mean of 3.88 eV, plus the 1.06 eV that HSE06 adds in 4 of the cells.\nIn r²SCAN the highest filled state lies 92% on O, with 23% in the two unmelted outer layers. In r²SCAN the lowest empty state lies 50% on Hf, 20% on O, 17% on La, 8% on Gd, with 53% in the two unmelted outer layers. A state's shares are of its weight inside VASP's PAW spheres, and another division would give other shares.\nEnergy to take in a cation from Gd₂O₃ (space group 206, relaxed in r²SCAN in VASP) and La₂O₃ (space group 164, relaxed in r²SCAN in VASP): −0.26 ± 0.02 eV. It includes what the fast quench leaves in the glass.\nThe learned potential is poor for open 4f shells, so it melted Y in place of Gd, and only the DFT relaxation tells the two apart. The undoped ones are our DFT code's.\nThe blank's layer has as many cations as this one. What HSE06 adds to the blank is taken from a blank with eight. No cell was tested for whether bonds still join the silica to the hafnia.\nr²SCAN's root mean square force on the melted atoms was 0.29 eV/Å before it relaxed them. The largest force left in a cell has a median of 0.25 eV/Å, and is at most 1.13.", "run_times": ["melt and quench of 2 cells with the learned potential PET-MAD, 64 runs (174 atoms): 2,532 to 4,941 s each on 4 vCPUs (AMD EPYC, Intel Xeon).", "r²SCAN relaxation in VASP, 127 runs (174 atoms): 2,236 to 8,205 s each on 16 vCPUs (AMD EPYC, Intel Xeon).", "HSE06 single point in VASP, 4 runs (174 atoms): 1,864 to 2,504 s each on 16 vCPUs (AMD EPYC, Intel Xeon)."]}